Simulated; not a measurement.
{"formula": "Ag2Zn(SCN)4", "space_group": "C2/c", "property": "infrared spectrum", "method": {"name": "r²SCAN, from the harmonic vibrations at Γ and the Born charges", "program": "dft", "known_error": "In our tests of r²SCAN on 200 measured infrared and Raman lines of 41 crystals, half of the frequencies were within 1.6% and nine in ten within 7%, soft ones worst, but no intensity was compared with a measurement."}, "notes": ["By symmetry, the optical modes are 22Ag + 23Bg, seen in Raman spectra alone; and 21Au + 21Bu, seen in infrared spectra alone.", "Only a few kinds of bond are examined in naming a mode's motion, so it may also stretch others.", "The lines are at their harmonic, transverse frequencies. Stability away from Γ wasn't calculated. Intensities are areas, averaged over directions and for a mole of the formula as it's written. A relative one has the largest as 100, and is null where symmetry forbids the line. Brackets give the direction of the field that is absorbed. Only the main shares of the kinetic energy are given.", "The remaining notes are on the crystal's structure and ground state.", "r²SCAN puts Cu's and Ag's filled d levels too high, so such a compound's gap is typically 0.6 to 1.1 eV too narrow, and can close."], "caution": "Some of these results are doubtful; see the notes after them.", "structure": {"cell": {"a": 19.701, "b": 7.784, "c": 7.963, "beta": 96.39}, "sites": [["Ag", "8f", 0.2038, 0.0964, 0.2623], ["Zn", "4e", 0, 0.6658, 0.25], ["C", "8f", 0.082, 0.0637, 0.9613], ["C", "8f", 0.1272, 0.4673, 0.1627], ["N", "8f", 0.0447, 0.8245, 0.4173], ["N", "8f", 0.0743, 0.477, 0.6869], ["S", "8f", 0.134, 0.0926, 0.5256], ["S", "8f", 0.201, 0.391, 0.1201]], "relaxed_in": "r²SCAN", "starting_structure": "a measured one from the Crystallography Open Database"}, "values": {"infrared_active_lines": 42, "strongest_line_cm-1": 2188, "its_intensity_km_per_mol": 1856, "total_intensity_km_per_mol": 5777, "highest_polar_longitudinal_frequency_cm-1": 2216, "lines": [{"frequency_cm-1": 24, "symmetry": "Ag", "relative_intensity": null, "raman_active": true, "kinetic_energy": "Ag 83%"}, {"frequency_cm-1": 32, "symmetry": "Ag", "relative_intensity": null, "raman_active": true, "kinetic_energy": "Ag 70%, S 21%"}, {"frequency_cm-1": 35, "symmetry": "Bg", "relative_intensity": null, "raman_active": true, "kinetic_energy": "Ag 69%"}, {"frequency_cm-1": 38, "symmetry": "Bu (⊥ b)", "relative_intensity": 0, "raman_active": false, "kinetic_energy": "Ag 38%, Zn 26%, N 19%"}, {"frequency_cm-1": 39, "symmetry": "Bg", "relative_intensity": null, "raman_active": true, "kinetic_energy": "Ag 39%, Zn 27%, S 16%"}, {"frequency_cm-1": 44, "symmetry": "Au (∥ b)", "relative_intensity": 0, "raman_active": false, "kinetic_energy": "Ag 50%, Zn 15%"}, {"frequency_cm-1": 45, "symmetry": "Au (∥ b)", "relative_intensity": 0, "raman_active": false, "kinetic_energy": "Ag 80%"}, {"frequency_cm-1": 48, "symmetry": "Bu (⊥ b)", "relative_intensity": 0, "raman_active": false, "kinetic_energy": "Ag 66%, S 24%"}, {"frequency_cm-1": 49, "symmetry": "Bg", "relative_intensity": null, "raman_active": true, "kinetic_energy": "Ag 67%"}, {"frequency_cm-1": 51, "symmetry": "Ag", "relative_intensity": null, "raman_active": true, "kinetic_energy": "Ag 75%, S 15%"}, {"frequency_cm-1": 54, "symmetry": "Bg", "relative_intensity": null, "raman_active": true, "kinetic_energy": "Ag 38%, S 25%"}, {"frequency_cm-1": 57, "symmetry": "Au (∥ b)", "relative_intensity": 0, "raman_active": false, "kinetic_energy": "Ag 74%"}, {"frequency_cm-1": 73, "symmetry": "Bg", "relative_intensity": null, "raman_active": true, "kinetic_energy": "S 31%, Zn 26%, Ag 18%"}, {"frequency_cm-1": 73, "symmetry": "Ag", "relative_intensity": null, "raman_active": true, "kinetic_energy": "Zn 37%, N 22%, S 19%"}, {"frequency_cm-1": 74, "symmetry": "Bu (⊥ b)", "relative_intensity": 0, "raman_active": false, "kinetic_energy": "Ag 34%, S 30%, Zn 20%"}, {"frequency_cm-1": 88, "symmetry": "Bu (⊥ b)", "relative_intensity": 0, "raman_active": false, "kinetic_energy": "N 64%, C 21%", "motion": "shifts SCN groups"}, {"frequency_cm-1": 93, "symmetry": "Au (∥ b)", "relative_intensity": 0, "raman_active": false, "kinetic_energy": "N 59%, C 21%", "motion": "shifts SCN groups"}, {"frequency_cm-1": 93, "symmetry": "Ag", "relative_intensity": null, "raman_active": true, "kinetic_energy": "N 47%, C 20%, Ag 17%", "motion": "shifts SCN groups"}, {"frequency_cm-1": 93, "symmetry": "Bg", "relative_intensity": null, "raman_active": true, "kinetic_energy": "N 61%, C 17%"}, {"frequency_cm-1": 116, "symmetry": "Bu (⊥ b)", "relative_intensity": 0, "raman_active": false, "kinetic_energy": "N 64%, C 20%"}, {"frequency_cm-1": 117, "symmetry": "Bg", "relative_intensity": null, "raman_active": true, "kinetic_energy": "N 65%, C 22%", "motion": "shifts SCN groups"}, {"frequency_cm-1": 119, "symmetry": "Ag", "relative_intensity": null, "raman_active": true, "kinetic_energy": "S 65%, N 23%"}, {"frequency_cm-1": 120, "symmetry": "Au (∥ b)", "relative_intensity": 0, "raman_active": false, "kinetic_energy": "S 64%", "motion": "shifts SCN groups"}, {"frequency_cm-1": 121, "symmetry": "Bu (⊥ b)", "relative_intensity": 3, "raman_active": false, "kinetic_energy": "S 50%, Ag 17%, N 17%", "motion": "shifts SCN groups"}, {"frequency_cm-1": 133, "symmetry": "Ag", "relative_intensity": null, "raman_active": true, "kinetic_energy": "S 44%, N 35%"}, {"frequency_cm-1": 137, "symmetry": "Au (∥ b)", "relative_intensity": 0, "raman_active": false, "kinetic_energy": "S 52%, N 33%", "motion": "turns SCN groups"}, {"frequency_cm-1": 138, "symmetry": "Bg", "relative_intensity": null, "raman_active": true, "kinetic_energy": "S 61%, N 17%"}, {"frequency_cm-1": 142, "symmetry": "Ag", "relative_intensity": null, "raman_active": true, "kinetic_energy": "S 75%", "motion": "shifts SCN groups"}, {"frequency_cm-1": 143, "symmetry": "Bu (⊥ b)", "relative_intensity": 3, "raman_active": false, "kinetic_energy": "Ag 28%, S 25%, N 18%"}, {"frequency_cm-1": 143, "symmetry": "Au (∥ b)", "relative_intensity": 1, "raman_active": false, "kinetic_energy": "S 45%, N 23%", "motion": "shifts SCN groups"}, {"frequency_cm-1": 153, "symmetry": "Bg", "relative_intensity": null, "raman_active": true, "kinetic_energy": "S 51%, Ag 36%"}, {"frequency_cm-1": 153, "symmetry": "Bu (⊥ b)", "relative_intensity": 0, "raman_active": false, "kinetic_energy": "S 64%, N 18%"}, {"frequency_cm-1": 154, "symmetry": "Ag", "relative_intensity": null, "raman_active": true, "kinetic_energy": "S 57%, N 25%"}, {"frequency_cm-1": 158, "symmetry": "Bu (⊥ b)", "relative_intensity": 0, "raman_active": false, "kinetic_energy": "S 50%, N 27%", "motion": "turns SCN groups"}, {"frequency_cm-1": 165, "symmetry": "Bg", "relative_intensity": null, "raman_active": true, "kinetic_energy": "S 41%, N 30%, C 16%", "motion": "shifts SCN groups"}, {"frequency_cm-1": 168, "symmetry": "Au (∥ b)", "relative_intensity": 0, "raman_active": false, "kinetic_energy": "N 47%, S 32%, C 17%"}, {"frequency_cm-1": 171, "symmetry": "Ag", "relative_intensity": null, "raman_active": true, "kinetic_energy": "N 59%, C 23%, S 17%", "motion": "shifts SCN groups"}, {"frequency_cm-1": 173, "symmetry": "Bg", "relative_intensity": null, "raman_active": true, "kinetic_energy": "S 63%, N 23%", "motion": "turns SCN groups"}, {"frequency_cm-1": 180, "symmetry": "Au (∥ b)", "relative_intensity": 2, "raman_active": false, "kinetic_energy": "S 50%, N 31%"}, {"frequency_cm-1": 187, "symmetry": "Bu (⊥ b)", "relative_intensity": 3, "raman_active": false, "kinetic_energy": "S 49%, N 28%"}, {"frequency_cm-1": 188, "symmetry": "Bg", "relative_intensity": null, "raman_active": true, "kinetic_energy": "N 41%, S 33%"}, {"frequency_cm-1": 189, "symmetry": "Ag", "relative_intensity": null, "raman_active": true, "kinetic_energy": "N 57%, C 16%", "motion": "turns SCN groups"}, {"frequency_cm-1": 190, "symmetry": "Au (∥ b)", "relative_intensity": 0, "raman_active": false, "kinetic_energy": "N 42%, S 38%", "motion": "turns SCN groups"}, {"frequency_cm-1": 205, "symmetry": "Bu (⊥ b)", "relative_intensity": 2, "raman_active": false, "kinetic_energy": "S 65%, N 20%", "motion": "turns SCN groups"}, {"frequency_cm-1": 206, "symmetry": "Bg", "relative_intensity": null, "raman_active": true, "kinetic_energy": "S 79%"}, {"frequency_cm-1": 209, "symmetry": "Ag", "relative_intensity": null, "raman_active": true, "kinetic_energy": "S 72%, Ag 15%"}, {"frequency_cm-1": 211, "symmetry": "Au (∥ b)", "relative_intensity": 1, "raman_active": false, "kinetic_energy": "S 75%"}, {"frequency_cm-1": 262, "symmetry": "Au (∥ b)", "relative_intensity": 2, "raman_active": false, "kinetic_energy": "S 47%, N 30%"}, {"frequency_cm-1": 264, "symmetry": "Bu (⊥ b)", "relative_intensity": 3, "raman_active": false, "kinetic_energy": "S 38%, Zn 30%, N 20%"}, {"frequency_cm-1": 268, "symmetry": "Bg", "relative_intensity": null, "raman_active": true, "kinetic_energy": "S 35%, Zn 34%, N 19%"}, {"frequency_cm-1": 271, "symmetry": "Ag", "relative_intensity": null, "raman_active": true, "kinetic_energy": "S 46%, N 30%"}, {"frequency_cm-1": 302, "symmetry": "Ag", "relative_intensity": null, "raman_active": true, "kinetic_energy": "Zn 29%, S 28%, N 24%"}, {"frequency_cm-1": 303, "symmetry": "Au (∥ b)", "relative_intensity": 4, "raman_active": false, "kinetic_energy": "Zn 29%, S 28%, N 24%"}, {"frequency_cm-1": 303, "symmetry": "Bu (⊥ b)", "relative_intensity": 10, "raman_active": false, "kinetic_energy": "Zn 38%, S 29%, N 18%"}, {"frequency_cm-1": 305, "symmetry": "Bg", "relative_intensity": null, "raman_active": true, "kinetic_energy": "Zn 35%, S 30%, N 19%"}, {"frequency_cm-1": 451, "symmetry": "Bu (⊥ b)", "relative_intensity": 0, "raman_active": false, "kinetic_energy": "C 72%, N 22%", "motion": "bends SCN groups"}, {"frequency_cm-1": 452, "symmetry": "Au (∥ b)", "relative_intensity": 0, "raman_active": false, "kinetic_energy": "C 73%, N 21%", "motion": "bends SCN groups"}, {"frequency_cm-1": 453, "symmetry": "Ag", "relative_intensity": null, "raman_active": true, "kinetic_energy": "C 73%, N 22%", "motion": "bends SCN groups"}, {"frequency_cm-1": 454, "symmetry": "Bg", "relative_intensity": null, "raman_active": true, "kinetic_energy": "C 73%, N 21%", "motion": "bends SCN groups"}, {"frequency_cm-1": 457, "symmetry": "Bu (⊥ b)", "relative_intensity": 1, "raman_active": false, "kinetic_energy": "C 73%, N 22%", "motion": "bends SCN groups"}, {"frequency_cm-1": 458, "symmetry": "Au (∥ b)", "relative_intensity": 0, "raman_active": false, "kinetic_energy": "C 70%, N 25%", "motion": "bends SCN groups"}, {"frequency_cm-1": 461, "symmetry": "Bg", "relative_intensity": null, "raman_active": true, "kinetic_energy": "C 73%, N 20%", "motion": "bends SCN groups"}, {"frequency_cm-1": 462, "symmetry": "Ag", "relative_intensity": null, "raman_active": true, "kinetic_energy": "C 73%, N 21%", "motion": "bends SCN groups"}, {"frequency_cm-1": 463, "symmetry": "Bu (⊥ b)", "relative_intensity": 0, "raman_active": false, "kinetic_energy": "C 72%, N 20%", "motion": "bends SCN groups"}, {"frequency_cm-1": 465, "symmetry": "Au (∥ b)", "relative_intensity": 0, "raman_active": false, "kinetic_energy": "C 71%, N 21%", "motion": "bends SCN groups"}, {"frequency_cm-1": 466, "symmetry": "Ag", "relative_intensity": null, "raman_active": true, "kinetic_energy": "C 70%, N 23%", "motion": "bends SCN groups"}, {"frequency_cm-1": 467, "symmetry": "Bg", "relative_intensity": null, "raman_active": true, "kinetic_energy": "C 69%, N 24%", "motion": "bends SCN groups"}, {"frequency_cm-1": 474, "symmetry": "Bg", "relative_intensity": null, "raman_active": true, "kinetic_energy": "C 67%, N 26%", "motion": "bends SCN groups"}, {"frequency_cm-1": 475, "symmetry": "Bu (⊥ b)", "relative_intensity": 0, "raman_active": false, "kinetic_energy": "C 67%, N 26%", "motion": "bends SCN groups"}, {"frequency_cm-1": 478, "symmetry": "Ag", "relative_intensity": null, "raman_active": true, "kinetic_energy": "C 64%, N 29%", "motion": "bends SCN groups"}, {"frequency_cm-1": 479, "symmetry": "Au (∥ b)", "relative_intensity": 0, "raman_active": false, "kinetic_energy": "C 64%, N 29%", "motion": "bends SCN groups"}, {"frequency_cm-1": 818, "symmetry": "Bg", "relative_intensity": null, "raman_active": true, "kinetic_energy": "N 40%, S 35%, C 24%", "motion": "stretches C–S"}, {"frequency_cm-1": 819, "symmetry": "Bu (⊥ b)", "relative_intensity": 0, "raman_active": false, "kinetic_energy": "N 40%, S 35%, C 24%", "motion": "stretches C–S"}, {"frequency_cm-1": 821, "symmetry": "Au (∥ b)", "relative_intensity": 0, "raman_active": false, "kinetic_energy": "N 40%, S 34%, C 25%", "motion": "stretches C–S"}, {"frequency_cm-1": 822, "symmetry": "Ag", "relative_intensity": null, "raman_active": true, "kinetic_energy": "N 40%, S 34%, C 25%", "motion": "stretches C–S"}, {"frequency_cm-1": 827, "symmetry": "Bu (⊥ b)", "relative_intensity": 0, "raman_active": false, "kinetic_energy": "N 40%, S 35%, C 23%", "motion": "stretches C–S"}, {"frequency_cm-1": 828, "symmetry": "Bg", "relative_intensity": null, "raman_active": true, "kinetic_energy": "N 40%, S 35%, C 23%", "motion": "stretches C–S"}, {"frequency_cm-1": 830, "symmetry": "Au (∥ b)", "relative_intensity": 0, "raman_active": false, "kinetic_energy": "N 41%, S 35%, C 24%", "motion": "stretches C–S"}, {"frequency_cm-1": 832, "symmetry": "Ag", "relative_intensity": null, "raman_active": true, "kinetic_energy": "N 41%, S 35%, C 24%", "motion": "stretches C–S"}, {"frequency_cm-1": 2167, "symmetry": "Bg", "relative_intensity": null, "raman_active": true, "kinetic_energy": "C 59%, N 41%", "motion": "stretches C–N"}, {"frequency_cm-1": 2171, "symmetry": "Bu (⊥ b)", "relative_intensity": 98, "raman_active": false, "kinetic_energy": "C 59%, N 41%", "motion": "stretches C–N"}, {"frequency_cm-1": 2173, "symmetry": "Ag", "relative_intensity": null, "raman_active": true, "kinetic_energy": "C 59%, N 41%", "motion": "stretches C–N"}, {"frequency_cm-1": 2176, "symmetry": "Au (∥ b)", "relative_intensity": 67, "raman_active": false, "kinetic_energy": "C 59%, N 41%", "motion": "stretches C–N"}, {"frequency_cm-1": 2186, "symmetry": "Bg", "relative_intensity": null, "raman_active": true, "kinetic_energy": "C 58%, N 41%", "motion": "stretches C–N"}, {"frequency_cm-1": 2188, "symmetry": "Bu (⊥ b)", "relative_intensity": 100, "raman_active": false, "kinetic_energy": "C 58%, N 41%", "motion": "stretches C–N"}, {"frequency_cm-1": 2197, "symmetry": "Au (∥ b)", "relative_intensity": 4, "raman_active": false, "kinetic_energy": "C 58%, N 42%", "motion": "stretches C–N"}, {"frequency_cm-1": 2216, "symmetry": "Ag", "relative_intensity": null, "raman_active": true, "kinetic_energy": "C 58%, N 42%", "motion": "stretches C–N"}]}, "ground_state": {"method": "r²SCAN", "program": "dft", "energy_above_hull_meV_per_atom": 253, "magnetic_order": "none"}, "notes_on_the_results": {"notes": ["The second strongest line, at 2171 cm⁻¹, is 98% as strong as the strongest, so a small error could make them change places.", "The Born charges, as means over directions and each element's atoms, are 0.91 for Ag, 2.71 for Zn, 0.84 for C, −1.27 for N and −0.70 for S. A line's dipole needn't follow from the mean Born charges, since their principal values run from 1.86 to 3.64 for Zn, from −0.28 to 2.84 for C, from −2.93 to −0.37 for N and from −1.48 to −0.16 for S."]}, "run_times": {"this_property": ["r²SCAN DFPT Γ-point phonons, permittivity and Born charges with their ground state (30 atoms, 15 k-points, further k-points of its own for the field's response): 2.1 min on 16 vCPUs (Intel Xeon)."]}}